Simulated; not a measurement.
{"formula": "MoSeS", "space_group": "R3m", "property": "lattice thermal conductivity", "of": {"temperature_K": 300}, "method": {"name": "the phonons' Boltzmann equation with three-phonon, four-phonon and isotope scattering, and wave-like tunnelling between branches, on forces from r²SCAN+rVV10", "program": "The DFT code, phono3py 4.13 and FourPhonon 1.3, with our own scripts for the force constants", "known_error": "In our test of r²SCAN+rVV10 near 300 K on 14 crystals of layers or chains, and none of molecules, it was typically a factor of 1.4 from the measured value, and mostly too high."}, "notes": ["Se and S are ordered here on sites with like surroundings, over which a real sample may mix them at random. The conductivity is the ordered model's. Scattering by disorder is left out, so the disordered alloy's may be several times lower, above all where it mixes unlike masses.", "The conductivity is a mean over directions, for the perfect lattice as it is at 0 K, whether or not that survives to this temperature.", "The force constants were fitted to the forces in 128 randomly displaced supercells, with Born charges found by perturbation theory with r²SCAN.", "Across weak bonds the value is the least sure: in three layered crystals, other random supercells moved it by 11 to 24%, and the ratio of the best direction to the worst by up to 37%.", "The strongest bonds set the cubic forces' share, which says little of a loosely held atom.", "The carriers' medians are weighted by the heat that each mode carries, and that of the free path needn't be the product of the other two. These medians follow whichever modes still carry the heat, so more scattering can raise them.", "The carriers' speed along a direction is only its part that way, and the figures that name no direction are of the mean.", "Branches are counted from the lowest at each wavevector.", "The phonons' mesh has 4,761 wavevectors, and a listed mode's share of the heat is that of all its equivalent wavevectors together. The modes nearest Γ also stand for the longer waves that the mesh misses, so their shares, and those of the lowest frequencies, depend on the mesh.", "The grains' walls are taken to scatter every phonon.", "Wavevectors q are in the reciprocal axes of the conventional cell."], "caution": "The crystal's structure or ground state is in some doubt; see the notes after the results.", "values": {"conductivity_W_per_m_K": 47, "conductivity_by_axis_W_per_m_K": {"a": 68, "b": 68, "c": 3.3}, "isotopically_pure_conductivity_W_per_m_K": 53, "conductivity_in_100_nm_grains_W_per_m_K": 19, "lattice_thermal_diffusivity_mm2_per_s": 25, "isochoric_heat_capacity_MJ_per_m3_K": 1.89, "heat_carriers": {"median_free_path_nm": 140, "median_speed_km_per_s": 3.2, "median_lifetime_ps": 32, "percent_of_heat_capacity_that_carries_half_the_heat": 3.9}, "heat_carriers_along_the_best_direction": {"median_speed_km_per_s": 2.8, "median_lifetime_ps": 32, "percent_of_heat_capacity_that_carries_half_the_heat": 2.5}, "heat_carriers_along_the_worst_direction": {"median_speed_km_per_s": 1.5, "median_lifetime_ps": 110, "percent_of_heat_capacity_that_carries_half_the_heat": 0.12}, "frequency_below_which_heat_is_carried_cm-1": {"50%": 81, "90%": 141}, "percent_of_heat_by_frequency_cm-1": {"0 to 20": 4, "20 to 40": 15, "40 to 60": 14, "60 to 80": 15, "80 to 100": 18, "100 to 120": 15, "120 to 140": 9, "140 to 160": 5, "160 to 180": 2, "over 180": 3}, "percent_of_heat_by_branch": {"1": 30, "2": 30, "3": 38, "4": 0, "5": 1, "6": 0, "7 to 9": 1}, "modes_that_carry_the_most_heat": [{"branch": 3, "at": "q = (1/23, 0, 0)", "equivalent_wavevectors": 6, "frequency_cm-1": 31, "speed_km_per_s": 5.9, "lifetime_ps": 240, "percent_of_heat": 3.3}, {"branch": 3, "at": "q = (0, 1/23, 1/3)", "equivalent_wavevectors": 6, "frequency_cm-1": 32, "speed_km_per_s": 5.5, "lifetime_ps": 200, "percent_of_heat": 2.5}, {"branch": 3, "at": "q = (1/23, 1/23, 1/3)", "equivalent_wavevectors": 12, "frequency_cm-1": 53, "speed_km_per_s": 5.5, "lifetime_ps": 89, "percent_of_heat": 1.7}, {"branch": 3, "at": "q = (1/23, 0, 1/3)", "equivalent_wavevectors": 6, "frequency_cm-1": 33, "speed_km_per_s": 5.5, "lifetime_ps": 140, "percent_of_heat": 1.7}, {"branch": 2, "at": "q = (1/23, 0, 0)", "equivalent_wavevectors": 6, "frequency_cm-1": 18, "speed_km_per_s": 3.6, "lifetime_ps": 240, "percent_of_heat": 1.2}, {"branch": 3, "at": "q = (1/23, 1/23, 0)", "equivalent_wavevectors": 6, "frequency_cm-1": 52, "speed_km_per_s": 5.6, "lifetime_ps": 100, "percent_of_heat": 1.1}, {"branch": 3, "at": "q = (1/23, 1/23, 2/3)", "equivalent_wavevectors": 12, "frequency_cm-1": 56, "speed_km_per_s": 5.2, "lifetime_ps": 64, "percent_of_heat": 1.0}, {"branch": 2, "at": "q = (1/23, 0, 1/3)", "equivalent_wavevectors": 6, "frequency_cm-1": 20, "speed_km_per_s": 3.2, "lifetime_ps": 210, "percent_of_heat": 0.8}], "heat_capacity_weighted_anharmonic_linewidth_percent_of_frequency": 0.24, "cubic_forces_at_classical_thermal_displacements_percent_of_harmonic": 12, "four_phonon_percent_of_heat_carrying_phonons_scattering": 1, "tunnelling_percent_of_conductivity": 0}, "structure": {"cell": {"a": 3.24, "c": 19.014}, "sites": [["Mo", "3a", 0, 0, 0], ["Se", "3a", 0, 0, 0.4223], ["S", "3a", 0, 0, 0.2534]], "relaxed_in": "r²SCAN+rVV10", "starting_structure": "a calculated one from the Open Quantum Materials Database"}, "ground_state": {"method": "r²SCAN+rVV10", "program": "dft", "energy_above_hull_meV_per_atom": 7, "magnetic_order": "none"}, "notes_on_the_results": {"notes": ["The conductivity would be 2% higher without four-phonon scattering, and 22% lower in the relaxation-time approximation.", "Our own correction for the longest sound waves, which phono3py's mesh samples poorly, gives 5% of the conductivity.", "A separate calculation of its harmonic spectrum, by frozen waves, found no imaginary mode at its own wavevectors.", "The remaining notes are on the crystal's structure and ground state.", "At its size, the gap in r²SCAN+rVV10 is typically 20 to 40% too narrow, by our tests, and can be under half the real one."]}, "run_times": {"this_property": ["Drawing of randomly displaced supercells: 1 s on 4 vCPUs (AMD EPYC).", "r²SCAN+rVV10 single point, 46 runs: from 7 s (24 atoms, 18 k-points) to 20 s (30 atoms, 32 k-points) on 16 vCPUs (AMD EPYC), summing to 8.2 min.", "r²SCAN+rVV10 single point, 86 runs: from 11 s (21 atoms, 12 k-points) to 23 s (30 atoms, 10 k-points) on 4 vCPUs (AMD EPYC), summing to 23 min.", "r²SCAN DFPT permittivity and Born charges with their ground state (3 atoms, 338 k-points, further k-points of its own for the field's response): 17 s on 4 vCPUs (AMD EPYC).", "phono3py and FourPhonon, phonon Boltzmann transport with three-phonon scattering and randomly sampled four-phonon processes, after a fit of force constants to given forces (3 atoms, 4,761 three-phonon q-points): 3.2 min on 16 vCPUs (AMD EPYC).", "Together these used 4.6 vCPU-hours."]}}